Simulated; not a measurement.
{"formula": "Y7ScO12", "space_group": "C2/c", "property": "electric field gradients and quadrupole couplings", "method": {"name": "r²SCAN", "program": "dft", "known_error": "In our tests on 74 crystals, 83 quadrupole couplings of various elements lay typically 10% from the measured ones, and within 25% four times in five, though small ones can be far off."}, "notes": ["The gradients are for atoms at rest. Vzz is the tensor's principal value of largest size. A coupling is the size of eQVzz/h, for the isotope's tabulated quadrupole moment Q (Stone, IAEA, INDC(NDS)-0833, 2021). A site's number counts its element's sites in the structure's order.", "The remaining notes are on the crystal's structure and ground state.", "The gap in r²SCAN is typically 20 to 30% too narrow, by our tests."], "structure": {"cell": {"a": 14.833, "b": 10.518, "c": 10.51, "beta": 134.84}, "sites": [["Y", "4a", 0, 0, 0], ["Y", "4e", 0, 0.2203, 0.25], ["Y", "4e", 0, 0.7117, 0.25], ["Y", "8f", 0.216, 0.2514, 0.7176], ["Y", "8f", 0.2461, 0.4981, 0.5302], ["Sc", "4b", 0, 0.5, 0], ["O", "8f", 0.0903, 0.3738, 0.4571], ["O", "8f", 0.1003, 0.1314, 0.7436], ["O", "8f", 0.1262, 0.364, 0.0338], ["O", "8f", 0.1314, 0.1403, 0.2296], ["O", "8f", 0.1356, 0.41, 0.7628], ["O", "8f", 0.1408, 0.1008, 0.5104]], "relaxed_in": "r²SCAN", "starting_structure": "an ordered model of a disordered alloy, made by putting other elements into a structure from the Materials Project or the Crystallography Open Database and relaxing it with the learned potential PET-OMat"}, "values": {"sites": {"Y1": {"Vzz_1e21_V_per_m2": 12.5, "asymmetry": 0.15}, "Y2": {"Vzz_1e21_V_per_m2": -7.47, "asymmetry": 0.69}, "Y3": {"Vzz_1e21_V_per_m2": -6.72, "asymmetry": 0.77}, "Y4": {"Vzz_1e21_V_per_m2": -7.24, "asymmetry": 0.77}, "Y5": {"Vzz_1e21_V_per_m2": -7.15, "asymmetry": 0.73}, "Sc": {"Vzz_1e21_V_per_m2": 4.13, "asymmetry": 0.24, "Vzz_axis": "at 67° to its shortest bond (to O)", "isotope": "45Sc", "quadrupole_coupling_size_MHz": 22.0, "highest_NQR_line_MHz": 4.68}, "O1": {"Vzz_1e21_V_per_m2": 1.8, "asymmetry": 0.14, "isotope": "17O", "quadrupole_coupling_size_MHz": 1.11, "highest_NQR_line_MHz": 0.333}, "O2": {"Vzz_1e21_V_per_m2": 1.75, "asymmetry": 0.37, "isotope": "17O", "quadrupole_coupling_size_MHz": 1.08, "highest_NQR_line_MHz": 0.317}, "O3": {"Vzz_1e21_V_per_m2": 1.98, "asymmetry": 0.33, "isotope": "17O", "quadrupole_coupling_size_MHz": 1.23, "highest_NQR_line_MHz": 0.361}, "O4": {"Vzz_1e21_V_per_m2": 1.58, "asymmetry": 0.12, "isotope": "17O", "quadrupole_coupling_size_MHz": 0.975, "highest_NQR_line_MHz": 0.292}, "O5": {"Vzz_1e21_V_per_m2": 2.06, "asymmetry": 0.14, "isotope": "17O", "quadrupole_coupling_size_MHz": 1.27, "highest_NQR_line_MHz": 0.381}, "O6": {"Vzz_1e21_V_per_m2": 1.55, "asymmetry": 0.36, "isotope": "17O", "quadrupole_coupling_size_MHz": 0.959, "highest_NQR_line_MHz": 0.281}}}, "ground_state": {"method": "r²SCAN", "program": "dft", "energy_above_hull_meV_per_atom": 14, "magnetic_order": "none"}, "run_times": {"this_property": ["r²SCAN single point with electric field gradients (40 atoms, 4×4×4 k-mesh): 12 s on 16 vCPUs (AMD EPYC)."]}}